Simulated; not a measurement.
{"formula": "Zn2PaPuO8", "space_group": "Cmmm", "property": "effective masses", "method": {"name": "r²SCAN without spin–orbit coupling or phonons, as the bare bands' conductivity masses, averaged over each edge's carriers at 300 K", "program": "The DFT code and BoltzTraP2 26.3.1", "known_error": "We have no test on magnets or on bands as narrow as its electrons', whose masses depend strongly on the functional, and whose real carriers often hop as small polarons."}, "notes": ["A carrier's mass is the harmonic mean over directions.", "The distance to the next band is the least at one k-point, among the states within 0.1 eV of the edge.", "A density-of-states mass is that of one band with both spins which would hold as many carriers.", "The moments are held in their order, which a real crystal may have lost at 300 K. Another order, even of nearly the same energy, can halve or double a heavy mass.", "In reality an actinide's 5f bands are much changed by spin–orbit coupling and by correlation, which are left out, so the figures for any edge that is made of them are only a rough guide.", "Coordinates of k are in the reciprocal axes of the conventional cell.", "The remaining notes are on the crystal's structure and ground state.", "Few compounds of Pa have been made, so a missing competing phase is likelier than usual.", "A partly filled 5f shell has several states in r²SCAN, and a calculation can end in one that is up to 0.1 eV per atom above the lowest, with another gap and another ranking of the magnetic orders.", "r²SCAN puts the filled 5f levels of plutonium too high and the empty ones too low, so the real gap may be much wider than r²SCAN's, as it was by 1.5 to 2 eV in our tests of three dioxides.", "With spin–orbit coupling a gap in r²SCAN is usually too narrow, so it needn't be nearer the real one than the gap without.", "r²SCAN can choose the wrong magnetic order, or give one to a crystal that really has none."], "caution": "Some of these results are doubtful; see the notes after them.", "values": {"electron_mass_mₑ": 5.7, "electron_masses_by_direction_mₑ": {"along c": 4.2, "along a": 4.3, "along b": 17}, "electron_density_of_states_mass_mₑ": 3.5, "effective_density_of_conduction_states_at_300_K_per_cm3": 1.6e+20, "conduction_bottom_at": "zone-boundary point k = (0, 0, 0.5)", "distance_to_the_next_conduction_band_of_its_spin_eV": 0.01, "distance_to_the_conduction_bottom_of_the_other_spin_eV": 0.17, "hole_mass_mₑ": 1.9, "hole_masses_by_direction_mₑ": {"along b": 0.73, "along c": 6.0, "along a": 12}, "hole_density_of_states_mass_mₑ": 4.2, "effective_density_of_valence_states_at_300_K_per_cm3": 2.1e+20, "valence_top_at": "near k = (0.56, 0, 0)", "distance_to_the_next_valence_band_of_its_spin_eV": 0.19, "distance_to_the_valence_top_of_the_other_spin_eV": 0.02}, "structure": {"cell": {"a": 6.393, "b": 6.759, "c": 7.112}, "sites": [["Zn", "4k", 0, 0, 0.2221], ["Pa", "2b", 0.5, 0, 0], ["Pu", "2c", 0.5, 0, 0.5], ["O", "4i", 0, 0.1981, 0], ["O", "4j", 0, 0.231, 0.5], ["O", "8o", 0.2982, 0, 0.264]], "relaxed_in": "r²SCAN", "starting_structure": "a calculated one from the Alexandria database"}, "ground_state": {"method": "r²SCAN", "program": "dft", "energy_above_hull_meV_per_atom": 87, "magnetic_order": "ferromagnetic", "kind_of_order_is_decided_in_this_method": false}, "notes_on_the_results": {"notes": ["The gap of these bands, 1.14 eV, is well under HSE06's, 2.13, so their edges may be other states than the real ones, or have other shapes.", "The remaining notes are on the crystal's structure and ground state.", "The ground state's moments on plutonium are the spins alone, without the orbital moments that spin–orbit coupling brings. The real moments on plutonium, and their order, may be quite different, or they may vanish.", "The magnetic order is undecided, since the lowest states are too close to rank with confidence.", "The gap depends on the order: in r²SCAN and on the same k-points, another state, with opposed spins and no net moment, has a gap that is 0.06 eV wider."]}, "run_times": {"this_property": ["r²SCAN single point with band energies, 5 runs (12 atoms, 256 k-points, spin-polarised): from 17 s (bands at 69 k-points) to 39 s (bands at 285 k-points) on 16 vCPUs, summing to 2.4 min.", "r²SCAN single point with band energies (12 atoms, 256 k-points, bands at 1 k-point, spin-polarised): 36 s on 4 vCPUs (AMD EPYC).", "BoltzTraP2, band interpolation and Boltzmann transport (12 atoms, 9 bands, 563 irreducible k-points): 9 s on 4 vCPUs (Intel Xeon).", "Together these used 41 vCPU-minutes."]}}